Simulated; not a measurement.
{"formula": "Ca2Rh4InGa3", "space_group": "P-4m2", "property": "orbital make-up of the electronic states", "method": {"name": "r²SCAN, with Löwdin's projections of the states", "program": "our DFT code", "known_error": "In our tests on 61 crystals, our DFT code and VASP agreed within 0.05 eV on a centre and 1 point on a share nine times in ten, but another choice of orbitals often changes a share by 10 to 60% of itself, and typically moves a centre by 0.1 eV, or by 0.3 for an early metal's d and 0.7 for a metal's p."}, "notes": ["Our DFT code projects the states on free atoms' orbitals, made orthogonal by Löwdin's method, and our own script averages over energy, so counts and shares are approximate.", "A shell's centre is the mean energy of the middle 80% of its filled states, over all its element's atoms, and its marks are the means around their 10% and 90% points. Its count includes its share of the bonds, so a formally empty shell has one too.", "Energies are from the Fermi level, and states are counted down to −12 eV, or −17 for In 5s, In 5p, Ga 4s and Ga 4p. A shell may have gaps between its marks, so its centre is a mean and needn't be a level. Weight in a distant band can pull a mark far out, and the centre too.", "Densities of states are of both spins, and are converged to about 5%, except beside narrow peaks and in dips. Those at the Fermi level are averaged over about 0.1 eV, so beside a steep edge they take in its tail.", "The rest of the states lies in shells that aren't named, such as most elements' outer s, or in no orbital, as between the atoms. Most metals' empty p shells aren't projected on, so their neighbours' counts and shares take in part of that weight.", "The empty d shell of Ca is projected on for the shares, and not for the counts.", "The d shell of Ca is wide enough to take in part of the neighbours' states, so its weight at the Fermi level can be too high.", "These states are calculated without spin–orbit coupling, which would split In 5p."], "structure": {"cell": {"a": 4.324, "c": 10.077}, "sites": [["Ca", "2g", 0, 0.5, 0.2306], ["Rh", "1a", 0, 0, 0], ["Rh", "1b", 0.5, 0.5, 0], ["Rh", "2g", 0, 0.5, 0.6401], ["In", "1c", 0.5, 0.5, 0.5], ["Ga", "1d", 0, 0, 0.5], ["Ga", "2g", 0, 0.5, 0.883]], "relaxed_in": "r²SCAN", "starting_structure": "a calculated one from the Alexandria database"}, "values": {"filled_shells": {"Rh 4d": {"electrons_per_atom": 8.6, "centre_eV": -2.22, "lower_mark_eV": -3.9, "upper_mark_eV": -1.1}, "In 5s": {"electrons_per_atom": 1.1, "centre_eV": -6.09, "lower_mark_eV": -8.5, "upper_mark_eV": -2.3}, "In 5p": {"electrons_per_atom": 2.0, "centre_eV": -3.29, "lower_mark_eV": -7.2, "upper_mark_eV": -0.7}, "Ga 4s": {"electrons_per_atom": 1.2, "centre_eV": -6.72, "lower_mark_eV": -8.1, "upper_mark_eV": -3.0}, "Ga 4p": {"electrons_per_atom": 2.2, "centre_eV": -2.88, "lower_mark_eV": -5.1, "upper_mark_eV": -0.7}}, "states_at_the_fermi_level_per_eV_per_atom": 0.35, "mean_states_per_eV_per_atom_in_ranges_from_the_fermi_level": {"−1.5 to 0 eV": 0.68, "−0.3 to 0 eV": 0.36, "0 to 0.3 eV": 0.38, "0 to 1.5 eV": 0.44}, "shares_at_the_fermi_level_percent": {"Rh 4d": 40, "Ga 4p": 27, "Ca 3d": 10, "In 5p": 8, "Ga 4s": 4, "In 5s": 2, "the rest": 8}, "states_at_the_fermi_level_per_eV_per_atom_of_its_element": {"Ca 3d": 0.17, "Rh 4d": 0.35, "In 5s": 0.072, "In 5p": 0.29, "Ga 4s": 0.052, "Ga 4p": 0.32}}, "ground_state": {"method": "r²SCAN", "program": "our DFT code", "energy_above_hull_meV_per_atom": 30, "magnetic_order": "none"}, "notes_on_the_results": {"notes": ["Within 1.5 eV of the Fermi level the density of states, per eV and atom and averaged over about 0.1 eV, is highest (2.14) at the lower end of that range. Within 1.5 eV of the Fermi level it is lowest (0.33) at −0.65 eV."]}, "run_times": {"this_property": ["Our DFT code, r²SCAN single point with density of states, 2 runs (10 atoms, 256 k-points, 1,575-point k-mesh for the density of states): 29 to 31 s each on 16 vCPUs (AMD EPYC).", "Of these, the runs added for the analysis of the shells (methods run: r²SCAN) used 8.3 vCPU-minutes.", "Of these, the runs added for the analysis of the Fermi level (methods run: r²SCAN) used 7.7 vCPU-minutes.", "A calculation may also rest on runs that weren't added for it."]}}